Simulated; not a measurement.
{"formula": "TaIr2Zn", "space_group": "I4/mmm", "property": "relaxed structure and formation energy", "method": {"name": "r²SCAN", "program": "dft", "known_error": "On alloys and other crystals with few anions or none in our tests, it missed measured formation enthalpies by 0.05 eV per atom and volumes by 1.5% on average. Its competing phases and elements may have used one too. Put on one zero, their energies agreed within 0.13 meV per atom in nine of ten, but about one magnetic run in fifty ended in another state."}, "notes": ["A learned potential took the relaxation's first steps, and DFT finished it. No distortion of lower symmetry was looked for, except any that an order of spins or orbitals brings, so the crystal may be unstable against one.", "The values with spin–orbit coupling rest on a further run, with no atom moved. All the others leave it out.", "The hull is built from a list of measured and predicted phases of these elements, in the same method. Most of those were relaxed by a learned potential and then loosely by DFT, which in a few left the potential's cell as it was.", "In our tests the cohesive energies of 22 transition metals missed by 0.4 eV per atom on average, and a compound carries its elements' errors in proportion.", "The states at the Fermi level are averaged over about 0.1 eV.", "The formation energy is relative to bcc Ta, fcc Ir and hcp Zn."], "structure": {"cell": {"a": 4.092, "c": 7.081}, "sites": [["Ta", "2a", 0, 0, 0], ["Ir", "4d", 0, 0.5, 0.25], ["Zn", "2b", 0, 0, 0.5]], "relaxed_in": "r²SCAN", "before_relaxation": {"source": "a calculated one from the Alexandria database", "space_group": "I4/mmm", "cell": {"a": 4.123, "c": 7.146}, "sites": [["Ta", "2a", 0, 0, 0], ["Ir", "4d", 0, 0.5, 0.25], ["Zn", "2b", 0, 0, 0.5]]}}, "values": {"formation_energy_eV_per_atom": -0.64, "energy_above_hull_meV_per_atom": 0, "cohesive_energy_eV_per_atom": 6.56, "band_gap_eV": 0.0, "states_at_fermi_level_per_eV_per_atom": 0.25, "unenhanced_sommerfeld_coefficient_mJ_per_K2_per_mol_of_atoms": 0.6, "density_g_per_cm3": 17.67, "volume_Å3_per_atom": 14.82, "magnetic_order": "none", "formation_energy_with_spin_orbit_eV_per_atom": -0.633, "band_gap_with_spin_orbit_eV": 0.0, "states_at_fermi_level_with_spin_orbit_per_eV_per_atom": 0.27, "dimensions_of_bonding": 3, "is_polar": false, "nearest_neighbours_Å": {"Ir–Zn": 2.71, "Ta–Ir": 2.71}, "neighbours": {"Ta": "8 Ir at 2.71 Å and 4 Zn at 2.89 Å [cuboctahedron]", "Ir": "4 Ta at 2.71 Å, 4 Zn at 2.71 Å and 4 Ir at 2.89 Å [cuboctahedron]", "Zn": "8 Ir at 2.71 Å and 4 Ta at 2.89 Å [cuboctahedron]"}, "lowest_mixture_of_other_formulas": [{"formula": "TaIr3", "space_group": "Pm-3m", "share_of_atoms": 0.458, "formation_energy_eV_per_atom": -0.751, "structure_is_from": "the Materials Project"}, {"formula": "TaIrZn", "space_group": "Cmcm", "share_of_atoms": 0.406, "formation_energy_eV_per_atom": -0.508, "structure_is_from": "Alexandria"}, {"formula": "Ir2Zn11", "space_group": "I-43m", "share_of_atoms": 0.135, "formation_energy_eV_per_atom": -0.225, "structure_is_from": "the Materials Project"}], "energy_above_that_mixture_meV_per_atom": -59}, "notes_on_the_results": {"notes": ["Learned potentials relaxed some other structures of this formula and put them higher, and DFT didn't calculate them. The nearest is in space group Fm-3m, and is estimated to lie about 115 meV per atom higher.", "The relaxed crystal is itself among the listed phases, one from Alexandria.", "No lower state came from starting with parallel spins."]}, "run_times": {"relaxation_and_ground_state": ["The learned potential PET-MAD, first guess at the structure, which DFT may not use (4 atoms): 12 s on 4 vCPUs (AMD EPYC).", "r²SCAN single point, 4 runs (4 atoms): from 6 s (144 k-points, spin-polarised) to 8 s (600 k-points, spin-polarised, light settings) on 4 vCPUs (AMD EPYC), summing to 28 s.", "r²SCAN relaxation (4 atoms, 9×9×9 k-mesh, 5 steps): 11 s on 4 vCPUs (AMD EPYC).", "r²SCAN relaxation (4 atoms, 3,456 k-points, 4 steps): 8 s on 16 vCPUs (AMD EPYC).", "r²SCAN single point with band energies (4 atoms, 800 k-points, bands at 301 k-points): 13 s on 4 vCPUs (AMD EPYC).", "r²SCAN single point with density of states (4 atoms, 14×14×14 k-mesh): 13 s on 4 vCPUs (AMD EPYC).", "r²SCAN+SOC single point with density of states (4 atoms, 14×14×14 k-mesh): 15 s on 16 vCPUs (AMD EPYC).", "Together these used 11 vCPU-minutes."]}}